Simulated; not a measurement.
{"formula": "AlTi2VO6", "space_group": "P1", "property": "altermagnetism and spin splitting", "method": {"name": "r²SCAN+U (U = 1.4 eV on Ti and 1 eV on V)", "program": "dft", "known_error": "Its classing of a given order agreed with a second analysis for all 137 antiferromagnets in our tests, so it is as sure as the calculated order and structure."}, "notes": ["These values belong to the calculated collinear order, which may well not be the real one, and another order would have others.", "The remaining notes are on the crystal's structure and ground state.", "In our tests on oxides, the gap in r²SCAN with a U missed measured ones by 0.5 eV on average, and was about as often too wide as too narrow.", "r²SCAN+U can choose the wrong magnetic order, or give one to a crystal that really has none.", "With a U, an order of the d orbitals can distort a crystal far more than it really does."], "caution": "The crystal's structure or ground state is in some doubt; see the notes after the results.", "values": {"is_altermagnet": false, "largest_spin_moment_within_a_sphere_μB": 2.0}, "structure": {"cell": {"a": 5.04, "b": 5.042, "c": 5.385, "alpha": 62.12, "beta": 89.85, "gamma": 60.13}, "sites": [["Al", "1a", 0, 0, 0], ["Ti", "1a", 0.3008, 0.4037, 0.8977], ["Ti", "1a", 0.7986, 0.4038, 0.3943], ["V", "1a", 0.4975, 0.0058, 0.4958], ["O", "1a", 0.0743, 0.1934, 0.197], ["O", "1a", 0.1865, 0.2, 0.7135], ["O", "1a", 0.3878, 0.5391, 0.1982], ["O", "1a", 0.6106, 0.4792, 0.7167], ["O", "1a", 0.736, 0.8741, 0.199], ["O", "1a", 0.9079, 0.903, 0.712]], "relaxed_in": "r²SCAN+U (U = 1.4 eV on Ti and 1 eV on V)", "starting_structure": "a calculated one from the Alexandria database"}, "ground_state": {"method": "r²SCAN+U", "program": "dft", "energy_above_hull_meV_per_atom": 37, "magnetic_order": "antiferromagnetic"}, "notes_on_the_results": {"notes": ["In the calculated order, spins are opposed in all of the Ti1–V pairs at 2.72 Å and in none at 3.43 Å. An element's sites are numbered as they come in the structure. The real crystal's pattern can be another.", "It isn't an altermagnet, since a translation takes one spin's atoms to the other's, which makes the two spins' bands the same at every k-point. None of the orders that were searched is one.", "The remaining notes are on the crystal's structure and ground state.", "The crystal's structure is within 0.1 Å of space group R3.", "The crystal's relaxation began in space group R3 with 10 atoms in the primitive cell, and didn't keep that symmetry."]}}